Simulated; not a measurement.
{"formula": "FrTa(AsO4)2", "space_group": "C2/m", "property": "refractive index and optical absorption", "method": {"name": "r²SCAN by independent particles, moved to HSE06's gap, without excitons, local fields, phonons or spin–orbit coupling", "program": "dft", "known_error": "In our tests on 54 crystals with direct gaps over 1.2 eV, it missed the refractive index measured below the gap by 3% on average, while Abbe numbers were about a quarter too high, and absorption near the edge was often only half the measured."}, "notes": ["The onsets share the error of HSE06's gap. In our tests on 35 oxides of early transition metals to which it gave over 4 eV, HSE06's gap was always wider than the measured one, mostly an edge of absorption, by 1.0 eV on average.", "Coordinates of k are in the reciprocal axes of the conventional cell.", "The remaining notes are on the crystal's structure and ground state.", "Nearly all the compounds of Fr from which the hull is built are copies of like elements' compounds, so a missing competing phase is likelier than usual.", "In a wide-gap oxide of Ti, V, Nb, Ta, Mo or W, the gap in r²SCAN is typically 0 to 15% below the measured edge of absorption, by our tests."], "caution": "Some of these results are doubtful; see the notes after them.", "values": {"refractive_index_at_long_wavelengths": 1.72, "electronic_permittivity": 2.96, "refractive_index_at_589_nm": 1.75, "refractive_index_at_589_nm_by_polarisation": {"along b": 1.73, "along a": 1.74, "perpendicular to the ab plane": 1.76}, "birefringence_at_long_wavelengths": 0.031, "birefringence_at_589_nm": 0.032, "abbe_number": 38, "onset_of_direct_absorption_at_1_per_μm_eV": 5.13, "onset_above_band_gap_eV": 0.23, "onset_of_direct_absorption_at_10_per_μm_eV": 5.8, "direct_absorption_at_589_nm_per_μm": 0, "efficiency_of_an_ideal_solar_cell_0.5_μm_thick_by_direct_absorption_percent": 0.0}, "structure": {"cell": {"a": 8.839, "b": 5.47, "c": 9.18, "beta": 94.47}, "sites": [["Fr", "2a", 0, 0, 0], ["Ta", "2c", 0, 0, 0.5], ["As", "4i", 0.3643, 0, 0.6882], ["O", "4i", 0.217, 0, 0.5569], ["O", "4i", 0.3188, 0, 0.8564], ["O", "8j", 0.0281, 0.2529, 0.3505]], "relaxed_in": "r²SCAN", "starting_structure": "a guess, made by putting other elements into another crystal's structure, with its cell estimated from like compounds, by learned potentials and a fit to DFT's volumes"}, "ground_state": {"method": "r²SCAN", "program": "dft", "energy_above_hull_meV_per_atom": 0, "magnetic_order": "none"}, "notes_on_the_results": {"notes": ["Every transition is moved up by 1.17 eV, which makes the least direct gap 4.90 eV, as in HSE06. That is also its band gap.", "The transition across r²SCAN's least direct gap, at the zone-boundary point k = (1, 0, −0.5), is forbidden or nearly so: its Kane energy 2|p|²/m is under 0.01 eV. The first transition at that point whose mean Kane energy is 1 eV or more lies 1.41 eV higher.", "Some polarisation reaches 1 per μm at 4.98 eV, and at 5.70 eV all of them do, a spread of 0.72 eV. The first polarisation lies at 35° from a and the last at 40° from c, 81° apart.", "Up to 12 eV, the mean ε₂, smoothed by 0.1 eV, has peaks of 3.4 at 6.7 eV, 3.1 at 7.3 eV, 2.5 at 8.7 eV and 2.4 at 11.0 eV.", "Spin–orbit coupling, which is left out, narrows the least direct gap by 0.07 eV, and may move the onsets by as much."]}, "run_times": {"this_property": ["HSE06 single point with band energies (12 atoms, 30 k-points, bands at 4 k-points): 20 s on 16 vCPUs (Intel Xeon).", "r²SCAN single point with independent-particle optics, 2 runs (12 atoms, 75 k-points): 13 s (1 k-point for the optics, 29 empty bands) and 1.8 min (49 empty bands, k·p interpolation between the k-points) on 4 vCPUs (AMD EPYC).", "Together these used 13 vCPU-minutes."]}}